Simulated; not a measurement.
{"material": "amorphous SiO₂/largely crystalline HfO₂ with an oxide layer of Zr, at 3.6×10¹⁴ cations/cm²", "family": "thinner and thicker dipole layers between amorphous silica and largely crystalline hafnia", "design": {"dopant": "Zr", "codopant": null, "share": 50, "cations": 4}, "added_cations_1e14_per_cm2": {"Zr": 3.63}, "method": "Learned potentials made this structure. NEP89 quenched the two films, and PET-MAD relaxed them, and then, with every mass set to 25 u, melted the middle of the stack at 5000 K, held it at 3200 K for 4.5 ps, cooled it to 1400 K in 9 ps and then to 100 K, and relaxed it. r²SCAN at 500 eV (PAW, Γ point, dipole correction) then relaxed it for up to 12 steps, towards 0.12 eV/Å. Atoms tagged 0 stayed where the potentials put them, and those tagged 2 moved as one body. The undoped stacks' and crystalline oxides' values were calculated beforehand in the DFT code, with the same PAW files. A threshold shift is the vacuum step of a blank, which is the same stack with a layer of HfO₂, less this stack's. The blank's layer has as many cations as this one. What HSE06 adds to the blank is taken from a blank with eight. No cell was tested for whether bonds still join the silica to the hafnia.", "check_against_measurements": "At this dose the method failed its check. With La, Al and Y, mean shifts from the blank were 0.165 V off, where predicting no shift gives 0.166, though the three came out in the measured order. From the stack with no layer, which wasn't the check's zero, they were 0.05 V off. The measured values were interpolated or scaled from other doses, and the other elements and quantities are unchecked at this one. No measured shift was compared for Zr.", "limits": "There is no silicon channel, gate metal or fixed charge, and the layer was put at the interface by hand. The potentials have no explicit long-range electrostatics. PET-MAD's energies favour large dipoles more than r²SCAN's do, so it probably exaggerates differences between layers. The slab's free faces can set its gap. The melt's height is fixed by an assumed volume for each oxide, which the added thickness mostly repeats.", "note": "This is one small glass. Its step scatters from glass to glass by 0.6 to 1.2 V, depending on the layer, so only the mean of many is a prediction. A state's shares are as the DFT code divides it among the atoms, and another division would give other shares.", "zero_of_the_shifts": "The blank only adds HfO₂ to HfO₂, which should shift nothing, yet its vacuum step lies 0.21 ± 0.05 V from that of the stack with no layer, for an unknown cause. So the zero of these shifts is unsure by about that much, and those from the blank were mostly more negative than the measured ones. This layer's mean shift is negative from the blank and positive from the stack with no layer, so the calculation doesn't show which way it moves a threshold.", "threshold_shift_of_all_cells_V": {"mean": -0.005, "standard_error": 0.066, "cells": 126, "mean_from_the_stack_with_no_layer": 0.207}, "r2SCAN": {"vacuum_step_hafnia_less_silica_eV": -1.311, "slab_gap_eV": 4.448, "highest_filled_state_shares": {"Si": 0.0, "O": 0.95, "Hf": 0.05, "Zr": 0.0}, "lowest_empty_state_shares": {"Si": 0.0, "O": 0.38, "Hf": 0.23, "Zr": 0.39}, "threshold_shift_V": -0.514, "largest_force_left_eV_per_angstrom": 0.083, "dopants": {"Zr": {"effective_coordination_number": 5.8, "oxygen_bond_angstrom": 2.115, "share_of_its_oxygens_on_Si": 0.11, "share_of_its_oxygens_on_Hf": 0.89}}, "Si_O_Si_bridges": 45, "oxygens_on_one_Si": 6, "O_O_bonds": 0}, "structure_from_the_learned_potentials": {"cell_angstrom": [10.5, 10.5, 28.0], "elements": "Si O Si O O O O O O Si O O Si O O O Si O O O Si O O O Si O O O O O Si O Si Si Si Si Si Si O O O O O Si Si O O O Si O O Si O Si Si O O Si O Si O O O O Si O O O O O Si O O Hf O O O O O O O O Hf Hf O Hf O O Hf O O O O O O O O O Hf Hf Hf Hf Hf Hf Hf O Hf O O O O O Hf Hf Hf Hf O O O Hf O O O Hf O O O Hf O O O O O Hf Hf O O O O Hf O Hf O O O O Zr O O O O Zr O O Zr Zr", "tags": "001010011000010001111111000001010000111000110110110101100110010001101110211221221112112121212112221212111221111211212211222211222212122112121221111111111111", "positions_angstrom": [[4.132, 8.754, 5.981], [2.688, 8.373, 5.279], [7.482, 5.164, 13.269], [7.721, 10.191, 6.342], [7.918, 6.574, 12.549], [3.812, 10.216, 6.589], [1.936, 1.716, 6.099], [4.857, 1.599, 10.12], [4.566, 9.327, 11.985], [5.612, 3.394, 6.693], [0.353, 2.418, 8.189], [10.269, 0.332, 6.695], [8.254, 7.881, 8.516], [9.441, 2.863, 10.38], [8.756, 3.938, 7.951], [3.432, 5.638, 8.399], [9.342, 2.672, 8.783], [2.432, 2.283, 10.828], [1.455, 6.402, 10.138], [3.876, 2.937, 12.999], [1.018, 7.124, 11.541], [6.944, 3.025, 10.612], [8.38, 3.962, 12.608], [1.416, 3.536, 12.96], [0.407, 1.832, 6.651], [3.043, 1.366, 8.369], [9.001, 9.326, 8.499], [4.945, 4.82, 6.27], [0.233, 7.231, 5.6], [10.064, 7.735, 11.369], [9.237, 6.753, 6.039], [3.582, 7.836, 9.846], [8.638, 3.799, 6.324], [2.546, 6.866, 9.024], [3.883, 5.871, 6.844], [1.753, 7.31, 6.126], [1.854, 5.023, 13.441], [8.345, 10.421, 13.023], [2.832, 10.257, 10.326], [9.83, 2.774, 5.824], [2.514, 5.866, 5.949], [5.71, 3.415, 8.297], [1.972, 0.861, 12.989], [2.341, 2.298, 12.437], [7.04, 8.724, 6.123], [2.091, 5.184, 15.032], [2.099, 8.271, 11.925], [8.46, 1.379, 8.305], [5.531, 3.056, 9.871], [8.249, 1.334, 12.209], [4.424, 7.41, 6.869], [8.463, 7.7, 11.513], [5.634, 8.903, 5.319], [4.513, 4.353, 12.306], [8.264, 2.78, 11.508], [9.16, 6.843, 7.662], [8.917, 5.226, 5.611], [3.281, 1.23, 9.925], [7.905, 7.392, 10.01], [3.354, 1.25, 6.8], [6.888, 8.104, 7.645], [0.866, 6.079, 12.77], [7.098, 3.296, 6.028], [4.581, 2.198, 6.289], [8.854, 0.055, 7.455], [2.852, 1.577, 19.072], [9.751, 10.353, 13.806], [1.863, 7.658, 7.746], [2.848, 5.036, 19.017], [4.609, 4.137, 10.708], [3.33, 8.91, 11.05], [8.114, 7.74, 5.376], [9.188, 1.509, 22.667], [6.791, 1.352, 17.469], [8.093, 5.044, 18.915], [6.379, 1.507, 22.717], [9.189, 5.012, 22.664], [7.842, 3.183, 17.094], [1.449, 3.258, 20.905], [3.944, 8.508, 22.668], [8.08, 6.841, 17.067], [0.106, 8.609, 18.666], [1.05, 0.027, 14.625], [10.483, 10.256, 22.293], [0.309, 3.324, 17.075], [5.177, 9.797, 13.81], [3.939, 1.514, 22.663], [0.095, 5.025, 18.887], [7.816, 1.509, 21.194], [5.419, 1.437, 18.976], [3.98, 6.757, 20.708], [1.966, 1.711, 15.42], [9.195, 8.51, 22.667], [3.389, 5.434, 12.852], [8.074, 10.214, 17.115], [3.936, 5.012, 22.668], [6.378, 5.007, 22.718], [3.974, 3.265, 20.708], [9.352, 3.311, 18.56], [5.233, 6.758, 22.294], [6.834, 8.508, 17.467], [2.568, 5.01, 21.192], [1.546, 1.573, 17.442], [9.487, 6.764, 18.569], [4.285, 3.17, 18.609], [6.699, 3.259, 20.904], [10.486, 6.758, 22.289], [0.434, 6.745, 17.054], [7.527, 5.201, 14.871], [8.076, 1.5, 19.059], [0.052, 1.51, 18.826], [9.225, 3.257, 20.71], [3.882, 2.652, 15.315], [1.587, 8.573, 17.203], [7.816, 5.009, 21.193], [4.226, 10.184, 18.625], [9.228, 10.257, 20.71], [1.13, 5.009, 22.715], [4.449, 0.887, 14.643], [9.492, 10.29, 18.557], [1.129, 1.508, 22.721], [6.385, 8.51, 22.719], [6.702, 10.258, 20.901], [5.229, 3.259, 22.291], [5.4, 4.859, 18.377], [5.929, 4.842, 12.834], [6.704, 6.76, 20.907], [5.236, 10.257, 22.292], [1.452, 10.259, 20.905], [3.979, 10.255, 20.71], [8.096, 8.505, 19.068], [9.229, 6.76, 20.707], [1.781, 8.806, 15.172], [2.572, 8.51, 21.194], [2.565, 1.509, 21.194], [2.796, 10.314, 17.272], [2.897, 3.3, 17.108], [1.455, 6.76, 20.899], [4.816, 4.601, 15.358], [10.479, 3.257, 22.294], [5.554, 6.858, 16.81], [7.821, 8.509, 21.195], [1.136, 8.507, 22.716], [2.864, 8.422, 18.986], [5.255, 2.502, 16.758], [2.977, 6.772, 16.974], [1.468, 5.01, 17.37], [4.827, 8.02, 14.523], [0.343, 10.422, 16.752], [7.068, 10.288, 14.01], [8.086, 9.2, 11.963], [4.281, 6.68, 18.597], [5.417, 8.406, 18.905], [5.602, 10.139, 17.066], [6.933, 5.1, 16.837], [4.024, 6.388, 15.251]]}, "structure_after_r2SCAN": {"cell_angstrom": [10.5, 10.5, 28.0], "elements": "Si O Si O O O O O O Si O O Si O O O Si O O O Si O O O Si O O O O O Si O Si Si Si Si Si Si O O O O O Si Si O O O Si O O Si O Si Si O O Si O Si O O O O Si O O O O O Si O O Hf O O O O O O O O Hf Hf O Hf O O Hf O O O O O O O O O Hf Hf Hf Hf Hf Hf Hf O Hf O O O O O Hf Hf Hf Hf O O O Hf O O O Hf O O O Hf O O O O O Hf Hf O O O O Hf O Hf O O O O Zr O O O O Zr O O Zr Zr", "tags": "001010011000010001111111000001010000111000110110110101100110010001101110211221221112112121212112221212111221111211212211222211222212122112121221111111111111", "positions_angstrom": [[4.132, 8.754, 5.981], [2.688, 8.373, 5.279], [7.507, 5.12, 13.208], [7.721, 10.191, 6.342], [7.938, 6.538, 12.521], [3.812, 10.216, 6.589], [1.936, 1.716, 6.099], [4.879, 1.574, 10.113], [4.615, 9.25, 11.954], [5.612, 3.394, 6.693], [0.353, 2.418, 8.189], [10.269, 0.332, 6.695], [8.254, 7.881, 8.516], [9.467, 2.858, 10.372], [8.756, 3.938, 7.951], [3.432, 5.638, 8.399], [9.342, 2.672, 8.783], [2.44, 2.29, 10.759], [1.462, 6.391, 10.137], [3.885, 2.904, 12.918], [1.024, 7.121, 11.533], [6.958, 2.975, 10.607], [8.409, 3.92, 12.572], [1.42, 3.505, 12.877], [0.407, 1.832, 6.651], [3.043, 1.366, 8.369], [9.001, 9.326, 8.499], [4.945, 4.82, 6.27], [0.233, 7.231, 5.6], [10.067, 7.732, 11.364], [9.237, 6.753, 6.039], [3.596, 7.822, 9.831], [8.638, 3.799, 6.324], [2.546, 6.866, 9.024], [3.883, 5.871, 6.844], [1.753, 7.31, 6.126], [1.872, 4.976, 13.38], [8.399, 10.377, 12.992], [2.87, 10.243, 10.321], [9.83, 2.774, 5.824], [2.514, 5.866, 5.949], [5.71, 3.415, 8.297], [1.972, 0.819, 12.87], [2.342, 2.267, 12.362], [7.04, 8.724, 6.123], [2.151, 5.067, 14.96], [2.103, 8.274, 11.904], [8.46, 1.379, 8.305], [5.552, 3.03, 9.858], [8.313, 1.293, 12.184], [4.424, 7.41, 6.869], [8.468, 7.674, 11.495], [5.634, 8.903, 5.319], [4.536, 4.325, 12.251], [8.29, 2.736, 11.486], [9.16, 6.843, 7.662], [8.917, 5.226, 5.611], [3.306, 1.212, 9.911], [7.905, 7.37, 9.999], [3.354, 1.25, 6.8], [6.888, 8.104, 7.645], [0.891, 6.065, 12.755], [7.098, 3.296, 6.028], [4.581, 2.198, 6.289], [8.854, 0.055, 7.455], [2.988, 1.414, 18.911], [9.828, 10.233, 13.706], [1.863, 7.658, 7.746], [2.97, 4.886, 18.857], [4.627, 4.131, 10.656], [3.353, 8.889, 11.035], [8.114, 7.74, 5.376], [9.324, 1.344, 22.501], [6.911, 1.19, 17.275], [8.207, 4.88, 18.75], [6.515, 1.341, 22.551], [9.325, 4.846, 22.498], [7.965, 3.017, 16.935], [1.585, 3.092, 20.739], [4.08, 8.342, 22.502], [8.201, 6.695, 16.933], [0.233, 8.462, 18.51], [1.136, -0.114, 14.502], [10.619, 10.09, 22.127], [0.427, 3.16, 16.928], [5.306, 9.682, 13.755], [4.075, 1.348, 22.497], [0.203, 4.867, 18.725], [7.952, 1.343, 21.028], [5.559, 1.267, 18.804], [4.116, 6.592, 20.542], [2.059, 1.564, 15.295], [9.331, 8.344, 22.501], [3.409, 5.404, 12.792], [8.186, 10.043, 16.946], [4.072, 4.846, 22.502], [6.514, 4.842, 22.552], [4.11, 3.099, 20.542], [9.477, 3.14, 18.394], [5.369, 6.593, 22.128], [6.946, 8.348, 17.301], [2.704, 4.844, 21.026], [1.658, 1.415, 17.306], [9.616, 6.62, 18.409], [4.415, 2.997, 18.451], [6.835, 3.093, 20.738], [10.622, 6.593, 22.123], [0.547, 6.595, 16.904], [7.582, 5.115, 14.799], [8.197, 1.329, 18.88], [0.175, 1.351, 18.691], [9.361, 3.092, 20.544], [3.961, 2.528, 15.179], [1.709, 8.405, 17.053], [7.952, 4.843, 21.027], [4.354, 10.027, 18.457], [9.364, 10.091, 20.544], [1.265, 4.843, 22.549], [4.498, 0.773, 14.46], [9.604, 10.134, 18.388], [1.265, 1.342, 22.555], [6.521, 8.344, 22.553], [6.838, 10.092, 20.735], [5.364, 3.093, 22.125], [5.515, 4.69, 18.241], [5.952, 4.826, 12.766], [6.84, 6.594, 20.741], [5.372, 10.091, 22.126], [1.588, 10.093, 20.739], [4.115, 10.09, 20.544], [8.22, 8.356, 18.902], [9.365, 6.594, 20.541], [1.899, 8.669, 15.028], [2.707, 8.344, 21.028], [2.701, 1.343, 21.028], [2.904, 10.151, 17.128], [3.005, 3.144, 16.971], [1.591, 6.595, 20.733], [4.867, 4.451, 15.21], [10.615, 3.092, 22.128], [5.666, 6.683, 16.677], [7.956, 8.343, 21.029], [1.271, 8.341, 22.55], [2.99, 8.256, 18.827], [5.359, 2.34, 16.593], [3.09, 6.637, 16.827], [1.584, 4.854, 17.218], [5.005, 7.883, 14.431], [0.444, 10.284, 16.601], [7.164, 10.293, 14.038], [8.043, 9.159, 11.953], [4.394, 6.53, 18.442], [5.543, 8.26, 18.74], [5.701, 9.974, 16.87], [7.06, 4.949, 16.764], [4.15, 6.257, 15.114]]}, "run_times": ["melt and quench of 2 cells with the learned potential PET-MAD, 64 runs (156 atoms): 1,876 to 5,556 s each on 4 vCPUs (AMD EPYC, Intel Xeon).", "r²SCAN relaxation, 128 runs (156 atoms): 100 to 693 s each on 16 vCPUs (AMD EPYC, Intel Xeon).", "HSE06 single point, 4 runs (156 atoms): 367 to 879 s each on 16 vCPUs (AMD EPYC, Intel Xeon)."]}